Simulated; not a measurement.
{"formula": "TaNb2Mn", "space_group": "I4/mmm", "property": "Bader charges", "method": {"name": "r²SCAN, with Bader's analysis of the density", "program": "our DFT code", "known_error": "In our tests on over 100 crystals, our DFT code's and VASP's mean charges of an element differed by 0.01 e in the median, and by about 0.3 e at most, in perchlorates, where our DFT code's match a calculation with all the electrons."}, "notes": ["Sites are numbered by element in the order of the structure's list, and are given only where an element's atoms differ by 0.05 e or more.", "A Bader charge is not an oxidation state: in a salt it's usually smaller, and in an alloy it also counts how the atoms share the space.", "Our own script averages the atoms' charges, and gives any maximum of the density on a bond between two like atoms of a non-metal or metalloid to those atoms.", "Electrons between the atoms, as in an electride, count as an atom's unless the density has a maximum there.", "The values leave out spin–orbit coupling."], "structure": {"cell": {"a": 4.451, "c": 13.022}, "sites": [["Ta", "4e", 0, 0, 0.1354], ["Nb", "4c", 0, 0.5, 0], ["Nb", "4e", 0, 0, 0.3659], ["Mn", "4d", 0, 0.5, 0.25]], "relaxed_in": "r²SCAN", "starting_structure": "a calculated one from the Alexandria database"}, "values": {"mean_charges_e": {"Ta": 0.22, "Nb": 0.24, "Mn": -0.7}, "charges_of_unlike_sites_e": {"Nb1": 0.05, "Nb2": 0.43}, "mean_basin_volumes_Å3": {"Ta": 17.1, "Nb": 16.3, "Mn": 14.8}}, "ground_state": {"method": "r²SCAN", "program": "our DFT code", "energy_above_hull_meV_per_atom": 103, "magnetic_order": "none"}, "run_times": {"this_property": ["Our DFT code, r²SCAN single point with Bader charges (8 atoms, 800 k-points): 39 s on 4 vCPUs (AMD EPYC)."]}}